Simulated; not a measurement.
{"formula": "Ca2MgNi4Sb3", "space_group": "P-4m2", "property": "Bader charges", "method": {"name": "r²SCAN, with Bader's analysis of the density", "program": "our DFT code", "known_error": "In our tests on over 100 crystals, our DFT code's and VASP's mean charges of an element differed by 0.01 e in the median, and by about 0.3 e at most, in perchlorates, where our DFT code's match a calculation with all the electrons."}, "notes": ["Sites are numbered by element in the order of the structure's list, and are given only where an element's atoms differ by 0.05 e or more.", "A Bader charge is not an oxidation state: in a salt it's usually smaller, and in an alloy it also counts how the atoms share the space.", "Our own script averages the atoms' charges, and gives any maximum of the density on a bond between two like atoms of a non-metal or metalloid to those atoms.", "Electrons between the atoms, as in an electride, count as an atom's unless the density has a maximum there.", "The values leave out spin–orbit coupling."], "values": {"mean_charges_e": {"Ca": 1.4, "Mg": 1.49, "Ni": -0.64, "Sb": -0.58}, "charges_of_unlike_sites_e": {"Ni1": -0.29, "Ni2": -0.28, "Ni3": -0.99, "Sb1": -0.82, "Sb2": -0.47}, "mean_basin_volumes_Å3": {"Ca": 14.1, "Mg": 6.8, "Ni": 18.5, "Sb": 27.4}}, "structure": {"cell": {"a": 4.295, "c": 10.356}, "sites": [["Ca", "2g", 0, 0.5, 0.26], ["Mg", "1a", 0, 0, 0], ["Ni", "1c", 0.5, 0.5, 0.5], ["Ni", "1d", 0, 0, 0.5], ["Ni", "2g", 0, 0.5, 0.8669], ["Sb", "1b", 0.5, 0.5, 0], ["Sb", "2g", 0, 0.5, 0.6298]], "relaxed_in": "r²SCAN", "starting_structure": "a calculated one from the Alexandria database"}, "ground_state": {"method": "r²SCAN", "program": "our DFT code", "energy_above_hull_meV_per_atom": 52, "magnetic_order": "none"}, "run_times": {"this_property": ["Our DFT code, r²SCAN single point with Bader charges (10 atoms, 486 k-points): 62 s on 4 vCPUs (AMD EPYC)."]}}